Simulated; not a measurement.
{"formula": "Ta5W4Zn", "space_group": "P4/mmm", "property": "relaxed structure and formation energy", "method": {"name": "r²SCAN", "program": "dft", "known_error": "On alloys and other crystals with few anions or none in our tests, it missed measured formation enthalpies by 0.05 eV per atom and volumes by 1.5% on average. Its competing phases and elements may have used any of our builds. Put on one zero, their energies agreed within 0.13 meV per atom in nine of ten, but about one magnetic run in fifty ended in another state."}, "notes": ["A learned potential took the relaxation's first steps, and DFT finished it. No distortion of lower symmetry was looked for, except any that an order of spins or orbitals brings, so the crystal may be unstable against one.", "The values with spin–orbit coupling rest on a further run, with no atom moved. All the others leave it out.", "The hull is built from a list of measured and predicted phases of these elements, in the same method. Most of those were relaxed by a learned potential and then loosely by DFT, which in a few left the potential's cell as it was.", "In our tests the cohesive energies of 22 transition metals missed by 0.4 eV per atom on average, and a compound carries its elements' errors in proportion.", "The states at the Fermi level are averaged over about 0.1 eV.", "A label such as Ta1 counts that element's sites, in the structure's order.", "The formation energy is relative to bcc Ta, bcc W and hcp Zn.", "Our list of phases has no other structure of this formula, so none was compared."], "structure": {"cell": {"a": 3.25, "c": 15.749}, "sites": [["Ta", "1a", 0, 0, 0], ["Ta", "2g", 0, 0, 0.2039], ["Ta", "2g", 0, 0, 0.4029], ["W", "2h", 0.5, 0.5, 0.1015], ["W", "2h", 0.5, 0.5, 0.3066], ["Zn", "1d", 0.5, 0.5, 0.5]], "relaxed_in": "r²SCAN", "before_relaxation": {"source": "a calculated one from the Alexandria database", "space_group": "P4/mmm", "cell": {"a": 3.27, "c": 15.824}, "sites": [["Ta", "1a", 0, 0, 0], ["Ta", "2g", 0, 0, 0.2037], ["Ta", "2g", 0, 0, 0.4026], ["W", "2h", 0.5, 0.5, 0.1013], ["W", "2h", 0.5, 0.5, 0.3063], ["Zn", "1d", 0.5, 0.5, 0.5]]}}, "values": {"formation_energy_eV_per_atom": -0.075, "energy_above_hull_meV_per_atom": 39, "cohesive_energy_eV_per_atom": 7.39, "band_gap_eV": 0.0, "states_at_fermi_level_per_eV_per_atom": 0.65, "unenhanced_sommerfeld_coefficient_mJ_per_K2_per_mol_of_atoms": 1.53, "density_g_per_cm3": 17.03, "volume_Å3_per_atom": 16.63, "magnetic_order": "none", "formation_energy_with_spin_orbit_eV_per_atom": -0.074, "band_gap_with_spin_orbit_eV": 0.0, "states_at_fermi_level_with_spin_orbit_per_eV_per_atom": 0.64, "dimensions_of_bonding": 3, "is_polar": false, "nearest_neighbours_Å": {"Ta–W": 2.75, "Ta–Zn": 2.76}, "neighbours": {"Ta1": "8 W at 2.80 Å and 6 Ta (2 at 3.21 and 4 at 3.25 Å)", "Ta2": "8 W at 2.81 Å and 6 Ta (1 at 3.13, 1 at 3.21 and 4 at 3.25 Å)", "Ta3": "4 W at 2.75 Å, 4 Zn at 2.76 Å and 6 Ta (1 at 3.06, 1 at 3.13 and 4 at 3.25 Å)", "W1": "8 Ta (4 at 2.80 and 4 at 2.81 Å) and 6 W (1 at 3.20, 1 at 3.23 and 4 at 3.25 Å)", "W2": "8 Ta (4 at 2.75 and 4 at 2.81 Å), 1 Zn at 3.05 Å and 5 W (1 at 3.23 and 4 at 3.25 Å)", "Zn": "8 Ta at 2.76 Å, 2 W at 3.05 Å and 4 Zn at 3.25 Å"}, "lowest_mixture_of_other_formulas": [{"formula": "TaW", "space_group": "Imma", "share_of_atoms": 0.8, "formation_energy_eV_per_atom": -0.107, "structure_is_from": "OQMD"}, {"formula": "Ta6Zn7", "space_group": "R-3m", "share_of_atoms": 0.13, "formation_energy_eV_per_atom": -0.154, "structure_is_from": "the Materials Project"}, {"formula": "Ta4Zn3", "space_group": "P6/mmm", "share_of_atoms": 0.07, "formation_energy_eV_per_atom": -0.128, "structure_is_from": "Alexandria"}], "energy_above_that_mixture_meV_per_atom": 39}, "notes_on_the_results": {"notes": ["No lower state came from starting with parallel or opposed spins."]}, "run_times": {"relaxation_and_ground_state": ["The learned potential PET-MAD, first guess at the structure, which DFT may not use (10 atoms): 11 s on 4 vCPUs (AMD EPYC).", "r²SCAN single point, 9 runs (10 atoms): from 12 s (256 k-points, light settings) to 25 s (256 k-points, spin-polarised, light settings) on 4 vCPUs (AMD EPYC), summing to 2.8 min.", "r²SCAN single point, 2 runs (20 atoms, 128 k-points, spin-polarised, light settings): 11 to 12 s each on 16 vCPUs (AMD EPYC).", "r²SCAN relaxation, 2 runs (10 atoms): 7 s (256 k-points, 5 steps) and 12 s (512 k-points, 4 steps) on 16 vCPUs (AMD EPYC).", "r²SCAN single point with band energies (10 atoms, 288 k-points, bands at 141 k-points): 9 s on 16 vCPUs (AMD EPYC).", "r²SCAN single point with density of states (10 atoms, 162 k-points, 1,296-point k-mesh for the density of states): 18 s on 4 vCPUs (AMD EPYC).", "r²SCAN+SOC single point with density of states (10 atoms, 162 k-points, 1,296-point k-mesh for the density of states): 31 s on 16 vCPUs (AMD EPYC).", "Together these used 35 vCPU-minutes."]}}